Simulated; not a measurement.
{"formula": "Gd2Mo3O12", "space_group": "Pba2", "property": "lattice thermal conductivity", "of": {"temperature_K": 600}, "method": {"name": "the phonons' Boltzmann equation with three-phonon, four-phonon and isotope scattering but none by spins, and wave-like tunnelling between branches, on forces from r²SCAN", "program": "The DFT code, phono3py 4.13 and FourPhonon 1.3, with our own scripts for the force constants", "known_error": "In our tests near 300 K, some in PBEsol, crystals that were too anharmonic for this method or had imaginary modes came out at 0.3 to 4 times the measured value."}, "notes": ["An element's sites are numbered in the order in which the structure lists them.", "Wavevectors q are in the reciprocal axes of the conventional cell.", "The remaining notes are on the crystal's structure and ground state.", "A real form can lie above another if it is made at high pressure or temperature. DFT can also misrank two forms, as r²SCAN puts rutile above anatase, and hcp Co above bcc.", "In a wide-gap oxide of Ti, V, Nb, Ta, Mo or W, the gap in r²SCAN is typically 0 to 15% below the measured edge of absorption, by our tests.", "r²SCAN can choose the wrong magnetic order, or give one to a crystal that really has none."], "caution": "Some of these results are doubtful; see the notes after them.", "values": {"conductivity_W_per_m_K": null}, "structure": {"cell": {"a": 10.443, "b": 10.404, "c": 10.712}, "sites": [["Gd", "4c", 0.0049, 0.1889, 0], ["Gd", "4c", 0.1886, 0.4924, 0.4744], ["Mo", "4c", 0.0123, 0.2056, 0.3808], ["Mo", "4c", 0.2069, 0.5031, 0.0944], ["Mo", "4c", 0.2426, 0.7419, 0.7376], ["O", "4c", 0.0058, 0.6288, 0.4261], ["O", "4c", 0.0108, 0.1924, 0.2178], ["O", "4c", 0.117, 0.384, 0.0178], ["O", "4c", 0.125, 0.8165, 0.8308], ["O", "4c", 0.1282, 0.9934, 0.0464], ["O", "4c", 0.1121, 0.8859, 0.4461], ["O", "4c", 0.1442, 0.1696, 0.8371], ["O", "4c", 0.1544, 0.6587, 0.057], ["O", "4c", 0.1644, 0.1568, 0.4323], ["O", "4c", 0.1709, 0.623, 0.6439], ["O", "4c", 0.1822, 0.3548, 0.6393], ["O", "4c", 0.1959, 0.4775, 0.2559]], "relaxed_in": "r²SCAN", "starting_structure": "a measured one from the Crystallography Open Database"}, "ground_state": {"method": "r²SCAN", "program": "dft", "energy_above_hull_meV_per_atom": 9, "magnetic_order": "antiferromagnetic", "kind_of_order_is_decided_in_this_method": false}, "notes_on_the_results": {"notes": ["The conductivity isn't settled, since the calculation gives its phonons a mean width of 17.0% of their frequencies, counting none as over 100%, which is too wide for the method, whose limit is 8%. That width may be the method's error, since the crystal has stiff bonds, with phonons up to 993 cm⁻¹, and where such bonds swing, as in a molecular ion, this method can overstate four-phonon scattering. Without four-phonon scattering, whose calculated rates are unsure once they are so high, the mean width would be 6.4%. The fitted force constants give no imaginary phonon.", "The solution itself came to 0.74 W/(m K), as a mean over directions. That and the figures below may be far off, and count as no values. In our tests, crystals that were too anharmonic mostly came out at 0.4 to 0.9 times their measured conductivities, but CuI at 4 times. The force constants were fitted to the forces in 70 randomly displaced supercells, with Born charges found by perturbation theory with PBEsol+U, on the crystal as relaxed in that, with a U of 4.38 eV on Mo.", "By direction, the solution came to 0.73 W/(m K) along a, 0.72 along b and 0.76 along c.", "The forces are those of the antiferromagnetic state that was calculated, at 0 K. Its spins then have less symmetry than the crystal, so the fit averages the force constants over their domains, and misses the harmonic forces by 0.2%. Heat that the spins carry is left out, and so is their scattering of phonons. That scattering would lower the lattice's part, above all where the spins are disordered. In our test at 300 K, MnF₂, MnO and MnTe, and NiO and Fe₂O₃ with a U, came out at 0.7 to 1.4 times their measured conductivities, but Cr₂O₃ at 3.4 times.", "The heat capacity is 2.20 MJ/(m³ K). In displacements as large as classical thermal motion's, the cubic forces are 20% of the harmonic ones. The strongest bonds set that figure, which says little of a loosely held atom. Over all the modes, most of which carry little heat, the phonons' widths are on average 17.0% of their frequencies, and would be 6.4% without four-phonon scattering. Four-phonon collisions make 51% of the scattering of those that carry the heat.", "Half of the heat is carried by phonons below 28 cm⁻¹, and nine tenths below 323, in a spectrum that reaches 993 and whose widest gap runs from 410 to 751. Half is carried by free paths of over 4.2 nm, in modes that hold 0.17% of the heat capacity. Half is carried by phonons that are faster than 2.1 km/s, and half by those that live longer than 1.9 ps. These medians follow whichever modes still carry the heat, so more scattering can raise them.", "By frequency, in steps of 100 cm⁻¹ from zero, the shares of the heat are 79, 7, 3, 6, 0, 0, 0 and 1%, with 4% above 800. By branch, counted from the lowest at each wavevector, the first 6 carry 36, 24, 7, 1, 1 and 2%, and the other 198 together 30%.", "These are the 8 modes with the largest shares of the heat on this mesh of 75 wavevectors, each with its number of equivalent wavevectors, its frequency, speed and lifetime, and their joint share: branch 1 at q = (0, 1/5, 0), ×2, 16 cm⁻¹, 2.4 km/s, 17 ps, 11.1%; branch 1 at q = (1/5, 0, 0), ×2, 16 cm⁻¹, 2.4 km/s, 13 ps, 8.4%; branch 2 at q = (1/5, 0, 0), ×2, 17 cm⁻¹, 2.5 km/s, 9.9 ps, 7.2%; branch 1 at q = (1/5, 1/5, 0), ×4, 22 cm⁻¹, 2.2 km/s, 6.7 ps, 7.0%; branch 2 at q = (0, 1/5, 0), ×2, 17 cm⁻¹, 2.6 km/s, 4.2 ps, 3.2%; branch 2 at q = (0, 0, 1/3), ×2, 25 cm⁻¹, 2.1 km/s, 3.2 ps, 3.0%; branch 3 at q = (1/5, 0, 0), ×2, 26 cm⁻¹, 3.7 km/s, 1.9 ps, 2.9%; branch 3 at q = (0, 1/5, 0), ×2, 23 cm⁻¹, 3.5 km/s, 1.9 ps, 2.6%. The modes nearest Γ also stand for the longer waves that the mesh misses, so their shares, and those of the lowest frequencies, depend on the mesh. The four-phonon rates are sampled at random, so the lifetime and share of a mode that is scattered mostly that way can be far off.", "It would be 27% higher without four-phonon scattering, the same with one isotope of each element, and the same by relaxation times, which treat every collision as resisting the flow. Tunnelling between modes gives 84% of it, or 0.62 W/(m K), which is left out of the shares of the heat above. Our own correction for the longest sound waves, which phono3py's mesh samples poorly, gives 3% of the conductivity. In grains of 100 nm, whose walls scatter every phonon, it is 0.72 W/(m K), or 97% as much. That includes 0.62 W/(m K) of tunnelling, which was calculated again with the walls' scattering added to the modes' widths. Of the heat in those grains, tunnelling aside, half is carried below 30 cm⁻¹ and nine tenths below 337, and the lowest three branches carry 64%. With tunnelling, the conductivity within such a grain is 0.71 W/(m K) along a, 0.70 along b and 0.76 along c. Tunnelling isn't calculated again for the mean values without four-phonon scattering and with one isotope of each element, but is held at 0.62 W/(m K).", "By the fitted force constants, the lowest optical mode at Γ is 40 cm⁻¹, with 63% of its kinetic energy on O (15% on O2 and 12% on O6), 22% on Gd (19% on Gd2) and 15% on Mo (10% on Mo2); and the lowest mode of the waves that double the cell, at q = (0, 0, 1/2), is 30 cm⁻¹, moving the atoms mostly along b, with 41% of its kinetic energy on Gd (23% on Gd2 and 19% on Gd1), 31% on Mo (15% on Mo1) and 28% on O. Under 40 cm⁻¹ the fit can be off by tens of cm⁻¹, and can hide a weak instability. A mode can be low because its atoms are heavy, so these shares needn't show which atom is held most loosely.", "At 600 K its phonons are strongly damped. Heat then also shifts their frequencies, which is left out, and can change the value by a third or more. The widths and the four-phonon share may be too high, and the conductivity too low, since the crystal has stiff bonds, with phonons up to 993 cm⁻¹, and where such bonds swing, as in a molecular ion, this method can overstate four-phonon scattering.", "A separate calculation of its harmonic spectrum, by frozen waves, found no imaginary mode at its own wavevectors.", "The remaining notes are on the crystal's structure and ground state.", "The crystal lies 9 meV per atom above another structure of this formula, a measured one (COD 4002087) in space group C2/c.", "The magnetic order is undecided, since the lowest states are too close to rank with confidence."]}, "run_times": {"this_property": ["Drawing of randomly displaced supercells: 15 s on 4 vCPUs (Intel Xeon).", "r²SCAN single point, 54 runs (spin-polarised): from 46 s (204 atoms, 1 k-point) to 8.2 min (340 atoms, 2 k-points) on 16 vCPUs, summing to 2.8 h.", "r²SCAN single point, 20 runs (spin-polarised): from 4 s (204 atoms, 1 k-point) to 15 s (340 atoms, 4 k-points) on one H100 GPU, summing to 2.3 min.", "PBEsol+U single point (68 atoms, 3×3×3 k-mesh, spin-polarised): 15 min on 4 vCPUs (Intel Xeon Platinum 8259CL).", "PBEsol+U relaxation (68 atoms, 3×3×3 k-mesh, spin-polarised, 6 steps): 11 s on one H100 GPU.", "PBEsol+U single point (68 atoms, 36 k-points, spin-polarised): 2.3 min on 16 vCPUs (AMD EPYC).", "PBEsol+U single point with band energies, 2 runs (68 atoms, 36 k-points, spin-polarised): 2.4 min (bands at 45 k-points) and 8.0 min (bands at 77 k-points) on 16 vCPUs.", "PBEsol+U DFPT permittivity and Born charges with their ground state (68 atoms, 3×3×3 k-mesh, further k-points of its own for the field's response, spin-polarised): 28 s on one H100 GPU.", "phono3py and FourPhonon, phonon Boltzmann transport with three-phonon scattering and randomly sampled four-phonon processes, after a fit of force constants to given forces (68 atoms, 75 three-phonon q-points): 31 min on 32 vCPUs (AMD EPYC).", "Together these used 66 vCPU-hours and 3.0 min of an H100."]}}